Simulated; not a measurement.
{"material": "amorphous Hf₃₁Ti₂₇Zr₂₇Y₁₅ oxide", "nominal_atomic_percent": {"Hf": 10.6, "O": 65.81, "Ti": 9.23, "Y": 5.13, "Zr": 9.23}, "how_its_cells_were_made": "The learned potential PET-MAD-S 1.6 cooled 6 melts of about 100 atoms (starting temperature 4400 to 4500 K) at 97 to 99 K/ps, with its pressure corrected to DFT's, to 45% of their starting temperature, and then to 300 K in a few ps. VASP, in r²SCAN+rVV10 without spin, then relaxed each glass's atoms and volume at 0 K. Springs kept the hot anions from pairing. So fast a quench leaves more disorder than a real glass has, and the composition may really crystallise or unmix.", "cell": "Number 3 of 6. One cell's values scatter about the glass's.", "atoms_in_the_cell": {"Hf": 10, "O": 65, "Ti": 9, "Y": 6, "Zr": 9}, "structure": {"method": "A learned potential's quench, last relaxed in r²SCAN+rVV10 by our DFT code.", "cubic_cell_side_angstrom": 10.665, "positions_angstrom": {"Hf": [[5.5, 10.1, 7.62], [9.29, 5.36, 7.19], [0.42, 0.2, 4.08], [2.59, 7.15, 1.54], [4.04, 7.55, 9.06], [2.37, 5.53, 7.19], [2.14, 9.68, 6.87], [9.42, 9.27, 7.2], [3.81, 4.69, 3.45], [7.82, 7.59, 4.82]], "O": [[7.46, 4.6, 2.6], [3.12, 2.62, 9.76], [9.56, 0.15, 0.15], [3.23, 0.97, 2.82], [7.96, 5.36, 5.5], [8.94, 6.57, 3.38], [2.39, 0.34, 10.61], [8.95, 8.22, 8.83], [8.27, 2.57, 1.18], [1.65, 3.43, 7.0], [9.14, 7.46, 0.51], [5.36, 5.98, 9.39], [1.94, 0.97, 7.73], [9.46, 7.41, 6.17], [6.85, 0.56, 1.96], [3.93, 2.06, 5.93], [10.35, 4.3, 3.91], [4.27, 9.81, 6.03], [2.33, 10.59, 4.93], [0.2, 10.33, 6.14], [0.88, 0.12, 2.01], [4.54, 1.13, 8.37], [4.11, 7.79, 0.4], [9.26, 0.48, 3.46], [2.68, 5.13, 5.18], [7.57, 8.85, 3.16], [5.96, 8.36, 8.55], [10.18, 5.48, 9.03], [1.31, 6.18, 2.84], [9.18, 0.63, 7.6], [2.01, 7.92, 5.84], [7.59, 2.73, 4.34], [0.51, 2.08, 5.15], [7.64, 6.09, 8.03], [7.93, 2.64, 9.47], [5.22, 4.37, 4.84], [3.84, 4.25, 7.9], [2.77, 8.79, 2.72], [6.89, 0.35, 8.82], [6.0, 7.16, 5.3], [3.98, 6.78, 7.05], [2.06, 3.55, 3.35], [7.86, 5.23, 10.62], [10.63, 2.39, 9.25], [4.05, 6.56, 3.01], [0.65, 8.85, 8.18], [7.78, 9.35, 5.93], [6.67, 7.09, 1.27], [0.42, 2.93, 1.07], [5.11, 9.73, 3.65], [0.46, 5.41, 6.22], [2.54, 5.05, 0.99], [9.26, 3.32, 7.02], [4.55, 10.35, 0.78], [1.06, 8.11, 0.58], [10.61, 8.92, 3.74], [6.42, 0.94, 6.25], [2.14, 6.61, 8.97], [3.59, 9.39, 8.39], [4.92, 3.93, 1.96], [7.25, 9.36, 0.25], [5.43, 1.71, 3.85], [5.56, 2.16, 0.21], [10.02, 5.13, 1.29], [6.37, 3.44, 7.03]], "Ti": [[4.04, 0.45, 4.44], [8.26, 6.13, 1.61], [4.18, 1.1, 10.2], [5.63, 2.7, 5.48], [3.22, 2.46, 7.74], [2.77, 10.33, 1.73], [0.95, 4.5, 2.01], [1.14, 3.82, 5.01], [8.47, 4.33, 4.09]], "Y": [[0.42, 7.04, 4.59], [5.82, 5.57, 6.96], [4.4, 4.29, 10.48], [9.54, 9.27, 1.86], [7.3, 0.2, 4.23], [4.03, 7.92, 4.79]], "Zr": [[9.37, 3.8, 10.46], [0.61, 1.22, 0.12], [7.64, 1.99, 7.66], [0.15, 1.78, 7.2], [7.62, 0.82, 0.03], [6.52, 2.69, 2.23], [0.13, 7.44, 9.62], [5.96, 9.05, 1.7], [7.33, 7.23, 9.76]]}}, "density": {"method": "The volume that VASP's r²SCAN+rVV10 gave after the learned potential's quench.", "known_error": "It was 4% from the measured density (root mean square) in 45 oxide glasses and dense films.", "g_per_cm3": 6.31}, "thermal_conductivity": {"method": "Calculated by the harmonic theory of Allen and Feldman, in r²SCAN+rVV10 without spin, by our plane-wave PAW DFT code. That relaxed the cell's atoms again at its volume, to 0.003 eV/Å, and found its force constants by perturbation theory, at 500 eV and Γ. They were interpolated to 4×4×4 wavevectors, with the long-ranged forces of the Born charges. A mode's diffusivity sums its couplings to the others by the heat flux, and we gave that sum's delta function a Gaussian's standard deviation of 1.2 meV, which is four spacings of the lower half of the modes. The modes have Bose–Einstein statistics, and the structure is frozen at every temperature. Anharmonicity, the long free paths of sound waves, any electrons' heat and a film's interfaces are left out.", "known_error": "It usually reads low, and it failed its check on films. For about 55 bulk oxide glasses at room temperature, it gave a median 0.8 of the measured value, and 0.65 to 1.1 for eight in ten. About a quarter of those were measured as diffusivities, which we multiplied by our own heat capacities. For 19 oxide and nitride films the median was 0.8 too, but that range was 0.5 to 1.6, and it predicted the changes between one laboratory's films no better than assuming none. In–Zn and In–Ga–Zn oxides read 0.45 to 0.75, and no oxide of Hf or Zr could be checked. Other temperatures are nearly unchecked, and the cold values can be much lower still, as Si₃N₄'s was at 100 K.", "at_300_k_w_per_m_k": 0.945, "along_x_y_and_z_at_300_k_w_per_m_k": [0.944, 0.938, 0.954], "by_temperature_w_per_m_k": {"100 K": 0.45, "150 K": 0.64, "200 K": 0.778, "250 K": 0.876, "300 K": 0.945, "400 K": 1.03, "500 K": 1.08, "600 K": 1.11}}, "dielectric_response": {"method": "Perturbation theory in r²SCAN+rVV10 by our DFT code, on a shifted 2×2×2 mesh, with the ions' part from the harmonic modes at Γ. One soft mode can dominate that part in a cell.", "known_error": "These weren't themselves checked against measurements. In 356 oxide cells both constants were a median 2% above those of a method in VASP, whose static constant erred by about 25% against measured oxides. That one was 1.6 to 1.8 times too high for five of nine films with much La or Zr, and only 0.4 to 0.6 of the four highest measured constants, those of Nb₂O₅, SrTa₂O₆, LaLuO₃ and a bismuth borate.", "electronic_dielectric_constant": 4.72, "static_dielectric_constant": 26.6, "mean_born_charges_e": {"Hf": 5.13, "O": -2.56, "Ti": 4.9, "Y": 3.97, "Zr": 5.26}}, "run_times": ["r²SCAN+rVV10 relaxation, perturbation theory with a field and Allen–Feldman sums in our DFT code (99 atoms): 638 s on 16 vCPUs (AMD EPYC)."]}